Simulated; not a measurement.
{"formula": "Zr2V4Sn3C3", "space_group": "C2/c", "property": "plasma frequency and Fermi velocity", "method": {"name": "r²SCAN", "program": "The DFT code and BoltzTraP2 26.3.1", "known_error": "In our tests on 28 metals, its plasma frequencies missed the measured ones by 13% in the median and were mostly too high, most of all in the magnets Fe and FeSn, at 1.7 and 2.6 times the measured."}, "notes": ["BoltzTraP2 interpolated the bands from 9042 irreducible k-points. The sums over the Fermi surface are at 300 K, without spin–orbit coupling. The plasma frequency is Drude's, unscreened. All electrons are taken to have one mean free path λ, which isn't calculated. Correlations that make electrons heavier are left out.", "These are the figures of the magnetic order that is given, and can change much with that order."], "caution": "The crystal's structure or ground state is in some doubt; see the notes after the results.", "values": {"plasma_frequency_eV": 1.92, "rms_fermi_velocity_1e5_m_per_s": 1.98, "resistivity_times_mean_free_path_1e-16_ohm_m2": 29.3, "lowest_plasma_frequency_eV": 1.06, "highest_plasma_frequency_eV": 2.26, "resistivity_times_mean_free_path_along_best_axis_1e-16_ohm_m2": 21.7, "resistivity_times_mean_free_path_along_worst_axis_1e-16_ohm_m2": 80.2}, "structure": {"cell": {"a": 9.646, "b": 5.575, "c": 13.808, "beta": 103.47}, "sites": [["Zr", "8f", 0.05, 0.0816, 0.9058], ["V", "8f", 0.108, 0.4143, 0.0721], ["V", "8f", 0.2267, 0.4188, 0.4279], ["Sn", "4e", 0, 0.5343, 0.25], ["Sn", "8f", 0.1918, 0.1079, 0.2507], ["C", "4c", 0.25, 0.25, 0], ["C", "8f", 0.0857, 0.2573, 0.4999]], "relaxed_in": "r²SCAN", "starting_structure": "a calculated one from the Open Quantum Materials Database"}, "ground_state": {"method": "r²SCAN", "program": "dft", "energy_above_hull_meV_per_atom": 72, "magnetic_order": "antiferromagnetic"}, "notes_on_the_results": {"notes": ["The plasma frequency is 2.26 eV along b, 2.20 along a and 1.06 normal to the ab plane, with a root mean square of 1.92. On their own k-mesh, these sums have 0.54 states per eV and atom at the Fermi level.", "The resistivity times λ is 21.7 × 10⁻¹⁶ Ω m² along b, 22.7 along a and 80.2 normal to the ab plane, with a harmonic mean of 29.3.", "The remaining notes are on the crystal's structure and ground state.", "Only some starts reach its moments, and DFT often gives such a metal moments that the real one lacks, so this one's may not be real."]}, "run_times": {"this_property": ["r²SCAN single point with band energies, 39 runs (24 atoms, 240 k-points, spin-polarised): from 2.7 min (bands at 70 k-points) to 14 min (bands at 453 k-points) on 16 vCPUs (Intel Xeon), summing to 4.9 h.", "BoltzTraP2, band interpolation and Boltzmann transport, 4 runs (24 atoms, 20 bands): from 5 s (70 irreducible k-points) to 12 s (1,214 irreducible k-points) on 4 vCPUs (AMD EPYC), summing to 30 s.", "BoltzTraP2, band interpolation and Boltzmann transport, 2 runs (24 atoms, 20 bands): 34 s (3,383 irreducible k-points) and 4.6 min (9,042 irreducible k-points) on 32 vCPUs.", "Together these used 82 vCPU-hours."]}}